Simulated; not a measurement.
{"formula": "Ba3TeS2", "space_group": "Immm", "property": "band gap", "method": {"name": "HSE06, without phonons or spin–orbit coupling, but for the values that name the coupling", "program": "dft", "known_error": "In our tests on 150 semiconductors to which it gave 1 to 4 eV, HSE06 missed the measured gap by 0.3 eV on average, and was up to about 1 eV too narrow in ionic ones."}, "notes": ["The change that spin–orbit coupling makes to the gap is from HSE06 made self-consistent with it.", "In our tests on 16 gaps under 4 eV, HSE06 with the coupling was 0.2 eV narrower than measured on average, and it can be 1 eV narrower in an ionic crystal.", "Coordinates of k are in the reciprocal axes of the conventional cell."], "caution": "The crystal's structure or ground state is in some doubt; see the notes after the results.", "structure": {"cell": {"a": 4.641, "b": 6.661, "c": 14.014}, "sites": [["Ba", "2a", 0, 0, 0], ["Ba", "4i", 0, 0, 0.3182], ["Te", "2d", 0.5, 0, 0.5], ["S", "4j", 0.5, 0, 0.165]], "relaxed_in": "r²SCAN+rVV10", "starting_structure": "a calculated one from the Alexandria database"}, "values": {"band_gap_eV": 2.48, "gap_type": "indirect", "valence_top_at": "Γ", "conduction_bottom_at": "zone-boundary point k = (0.5, 0, 0.5)", "least_direct_gap_eV": 2.72, "least_direct_gap_at": "zone-boundary point k = (0, 0, 1)", "band_gap_with_spin_orbit_eV": 2.32, "least_direct_gap_with_spin_orbit_eV": 2.54}, "ground_state": {"method": "r²SCAN+rVV10", "program": "dft", "energy_above_hull_meV_per_atom": 45, "band_gap_eV": 2.0, "band_gap_with_spin_orbit_eV": 1.86, "magnetic_order": "none"}, "notes_on_the_results": {"notes": ["The remaining notes are on the crystal's structure and ground state.", "Another structure of this formula, one from OQMD in space group P-3m1, lies 18 meV per atom below the crystal."]}, "run_times": {"this_property": ["HSE06 single point with band energies, 3 runs (6 atoms): from 8 s (16 k-points, bands at 1 k-point) to 13 s (48 k-points, bands at 2 k-points) on 16 vCPUs (AMD EPYC), summing to 32 s.", "HSE06+SOC single point with band energies (6 atoms, 16 k-points, bands at 1 k-point): 23 s on 16 vCPUs (AMD EPYC).", "Together these used 15 vCPU-minutes."]}}